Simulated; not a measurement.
{"formula": "AsSe2", "space_group": "C2/m", "property": "one free layer's structure and bands, and the energy to peel it off the crystal", "method": {"name": "r²SCAN+rVV10, with HSE06 for the gap that is marked so", "program": "dft", "known_error": "In our tests its exfoliation energies lay within the wide scatter of measurements for three crystals and 35% under the one measurement for a fourth, the gaps of 11 monolayers were on average a fifth narrower than tunnelling spectra give on a substrate (which itself narrows them), and the ionisation energies of three dichalcogenides were within 0.15 eV of the usual values on a substrate, so that with the narrow gaps their affinities came out 0.4 to 0.6 eV too large, while wide-gap BN's ionisation energy was 1.5 eV too small. Those tests were all without HSE06."}, "notes": ["Here k is in the reciprocal vectors of the layer's cell.", "The layer's values leave out spin–orbit coupling.", "The layer was relaxed with about 14 Å of vacuum between its images, keeping its symmetry, and wasn't tested for distortions or unstable vibrations. Its cell is converged to about 0.3% by its stress, with any steps made between relaxations in fixed cells.", "The space group and the ground state are the bulk crystal's, as are the sizes of the errors in the later notes, though their warnings about the method hold for the layer too."], "caution": "Some of these results are doubtful; see the notes after them.", "values": {"exfoliation_energy_meV_per_Å2": 19.9, "exfoliation_energy_meV_per_atom": 96, "layer_band_gap_eV": 1.05, "layer_gap_is_direct": false, "layer_least_direct_gap_eV": 1.66, "layer_valence_top_at": "a point near k = (0.19, 0.41)", "layer_conduction_bottom_at": "k = (0, 0.5)", "layer_band_gap_hse06_eV": 1.43, "layer_ionisation_energy_eV": 5.16, "layer_electron_affinity_eV": 4.11, "layer_magnetic_order": "none", "layer_thickness_between_outermost_nuclei_Å": 3.08, "layer_strain_when_freed_percent": 0.0, "layer_spacing_in_the_crystal_Å": 5.32, "shortest_contact_between_layers_Å": 3.53}, "structure": {"free_layer": {"layer_group_in_its_standard_setting": "c2/m11", "cell": {"a": 3.851, "b": 7.73, "gamma": 104.42}, "columns": ["element", "x", "y", "height_Å"], "atoms": [["As", 0.15, 0.3001, -0.333], ["As", 0.85, 0.6999, 0.333], ["Se", 0.7537, 0.5073, -1.54], ["Se", 0.4473, 0.8946, -0.878], ["Se", 0.5527, 0.1054, 0.878], ["Se", 0.2463, 0.4927, 1.54]], "relaxed_in": "r²SCAN+rVV10"}, "bulk_crystal": {"cell": {"a": 14.973, "b": 3.851, "c": 5.711, "beta": 111.29}, "sites": [["As", "4i", 0.1567, 0, 0.0564], ["Se", "4i", 0.2096, 0, 0.7109], ["Se", "4i", 0.4726, 0, 0.1706]], "relaxed_in": "r²SCAN+rVV10", "starting_structure": "a calculated one from the Alexandria database"}}, "ground_state": {"method": "r²SCAN+rVV10", "program": "dft", "energy_above_hull_meV_per_atom": 41, "magnetic_order": "none"}, "notes_on_the_results": {"notes": ["Where the edges lie is less sure than the gap, since other valleys may come close.", "In HSE06, by the DFT code, at the same positions and without spin–orbit coupling, the layer's gap is 1.43 eV, indirect by 0.65 eV. The crystal's gap in HSE06 is 1.10 eV.", "The shortest contact between the crystal's layers is As–Se, which may be partly a chemical bond, unlike those in the van der Waals crystals of our tests.", "The remaining notes are on the crystal's structure and ground state.", "Another structure of this formula, one from Alexandria in space group C2, lies 26 meV per atom below the crystal.", "At its size, the gap in r²SCAN+rVV10 is typically 20 to 40% too narrow, by our tests, and can be under half the real one."]}, "run_times": {"this_property": ["r²SCAN+rVV10 single point, 10 runs (6 atoms): from 6 s (18 k-points, cell with vacuum) to 18 s (224 k-points) on 4 vCPUs (AMD EPYC), summing to 2.3 min.", "r²SCAN+rVV10 single point, 5 runs (6 atoms, 224 k-points): 4 to 8 s each on 16 vCPUs (AMD EPYC), summing to 34 s.", "r²SCAN+rVV10 relaxation in a fixed cell, 3 runs (6 atoms, 32 k-points, cell with vacuum): from 7 s (5 steps) to 9 s (6 steps) on 16 vCPUs (AMD EPYC), summing to 25 s.", "r²SCAN+rVV10 single point with band energies (6 atoms, 18 k-points, bands at 64 k-points, cell with vacuum): 8 s on 16 vCPUs (AMD EPYC).", "r²SCAN+rVV10 single point with band energies (6 atoms, 18 k-points, bands at 45 k-points, cell with vacuum): 17 s on 4 vCPUs (AMD EPYC).", "HSE06 single point with band energies (6 atoms, 40 k-points, bands at 3 k-points, cell with vacuum): 20 s on 32 vCPUs (AMD EPYC).", "HSE06 single point with band energies (6 atoms, 135 k-points, bands at 9 k-points): 22 s on 16 vCPUs (AMD EPYC).", "Together these used 45 vCPU-minutes."]}}